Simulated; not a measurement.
{"formula": "U(HPO3)2", "space_group": "P-3m1", "property": "refractive index and optical absorption", "method": {"name": "r²SCAN+rVV10 by independent particles, moved to HSE06's gap, without excitons, local fields, phonons or spin–orbit coupling", "program": "dft", "known_error": "We have no test on magnets, and in our tests on 54 other crystals with direct gaps over 1.2 eV, it missed the refractive index measured below the gap by 3% on average."}, "notes": ["Spin–orbit coupling, which is left out, splits a partly filled f shell, and may change the gap and this spectrum markedly.", "The onsets share the error of HSE06's gap. We have no test on such magnets, and in our tests on four magnetic dioxides of actinides HSE06 missed the measured gap by 0.3 eV on average.", "The remaining notes are on the crystal's structure and ground state.", "A partly filled 5f shell has several states in r²SCAN, and a calculation can end in one that is up to 0.1 eV per atom above the lowest, with another gap and another ranking of the magnetic orders.", "The ground state's moments on uranium are the spins alone, without the orbital moments that spin–orbit coupling brings. The real moments on uranium, and their order, may be quite different, or they may vanish.", "r²SCAN puts the filled 5f levels of uranium too high and the empty ones too low, so the real gap may be much wider than r²SCAN's, as it was by 1.5 to 2 eV in our tests of three dioxides.", "With spin–orbit coupling a gap in r²SCAN+rVV10 is usually too narrow, so it needn't be nearer the real one than the gap without.", "r²SCAN+rVV10 can choose the wrong magnetic order, or give one to a crystal that really has none."], "caution": "Some of these results are doubtful; see the notes after them.", "values": {"refractive_index_at_long_wavelengths": 1.67, "electronic_permittivity": 2.79, "refractive_index_at_589_nm": 1.69, "refractive_index_at_589_nm_by_polarisation": {"across c": 1.71, "along c": 1.64}, "birefringence_at_long_wavelengths": 0.074, "birefringence_at_589_nm": 0.081, "abbe_number": 49, "onset_of_direct_absorption_at_1_per_μm_eV": 3.47, "onset_above_band_gap_eV": 0.1, "onset_of_direct_absorption_at_10_per_μm_eV": 6.55, "direct_absorption_at_589_nm_per_μm": 0, "efficiency_of_an_ideal_solar_cell_0.5_μm_thick_by_direct_absorption_percent": 0.7}, "structure": {"cell": {"a": 5.768, "c": 5.17}, "sites": [["U", "1a", 0, 0, 0], ["H", "2d", "1/3", "2/3", 0.4046], ["P", "2d", "1/3", "2/3", 0.675], ["O", "6i", 0.1873, 0.8127, 0.7615]], "relaxed_in": "r²SCAN+rVV10", "starting_structure": "a calculated one from the Open Quantum Materials Database"}, "ground_state": {"method": "r²SCAN+rVV10", "program": "dft", "energy_above_hull_meV_per_atom": 6, "magnetic_order": "antiferromagnetic"}, "notes_on_the_results": {"notes": ["Every transition is moved up by 2.22 eV, which makes the least direct gap 3.46 eV, as in HSE06. The band gap in HSE06 is 3.37 eV, and without phonons nothing is absorbed between the two.", "The transition across r²SCAN+rVV10's least direct gap is forbidden or nearly so: its Kane energy 2|p|²/m is under 0.01 eV. No transition at that point up to 3.0 eV higher has a mean Kane energy of 1 eV.", "Some polarisation reaches 1 per μm at 3.46 eV, but from 5.34 to 5.72 eV none does, and only at 6.25 eV do they all. By axis, it is first reached at 3.46 eV across c and 6.23 eV along c. In between, the strongest absorption falls back to 0.00 per μm, at 5.51 eV.", "Up to 10 eV, the mean ε₂, smoothed, has peaks of 1.4 at 6.8 eV, 1.5 at 7.4 eV and 1.4 at 8.5 eV.", "The shift exceeds the gap that it corrects, so the strength of the absorption near the edge is uncertain. Where that absorption is strong, the index is uncertain too, even at long wavelengths. In a magnet one shift for all transitions is crude, and those within an ion's own shell, which colour many such crystals, are missing. Its magnetic order, with its orbitals, has less symmetry than the given structure, and so adds to any difference between polarisations. Domains, or warmth, would average that part out. Local fields would lower the index and the absorption most for light polarised perpendicular to its layers. In our tests on four layered semiconductors, that index less the one within the layers was 0.2 to 0.6 too high, so a large birefringence may be half the real one, and a small one many times too small or of the wrong sign. With uranium, spin–orbit coupling could lower the edge by as much as 1.2 eV. If p, d or f levels of uranium form a band edge, spin–orbit coupling mixes them, which can brighten a weak or forbidden transition, though not one that parity forbids, and can shrink the spread between polarisations. r²SCAN+rVV10 misplaces the f levels of uranium, so the transitions from or to them are unreliable.", "The order of its spins splits polarisations that the given structure makes alike, so the spread of the onsets is unsure, and the birefringence may owe something to that order.", "A weaker band lies below the main absorption, and the onset at 1 per μm may be either's.", "The remaining notes are on the crystal's structure and ground state.", "In its magnetic order, a distortion strains the crystal by up to 1.3% and shifts atoms by up to 0.04 Å, which is averaged out in the structure that is given."]}, "run_times": {"this_property": ["HSE06 single point with band energies, 2 runs (22 atoms, 24 k-points, bands at 4 k-points, spin-polarised): 5.1 to 5.4 min each on 16 vCPUs (AMD EPYC).", "PBEsol+U single point, 2 runs (22 atoms, 8 k-points, spin-polarised): 9 to 18 s each on 4 vCPUs (AMD EPYC).", "PBEsol+U search for the lowest filling of the orbitals (22 atoms, 8 k-points, spin-polarised, light settings): 35 s on 4 vCPUs (AMD EPYC).", "r²SCAN+rVV10 single point with independent-particle optics, 2 runs (22 atoms, 140 k-points, spin-polarised): 37 s (1 k-point for the optics, 53 empty bands) and 7.2 min (89 empty bands) on 16 vCPUs (AMD EPYC).", "Together these used 4.9 vCPU-hours."]}}